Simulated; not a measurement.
{"formula": "LiTa3O8", "space_group": "C2/c", "property": "point defect", "of": {"defect": "N on O's site", "site": ["O", "8f", 0.1166, 0.3219, 0.0754]}, "method": {"name": "HSE06 supercell at one k-point, with the atoms relaxed from where r²SCAN left them after a search in PBEsol, and corrected for its size, with r²SCAN's changes of energy in a larger supercell of 192 atoms", "program": "VASP 6.6.1, with our DFT code for the band gap and the permittivities, and pydefect 0.10.1 for the correction", "known_error": "Only two deep acceptors' levels were checked, which were 0.06 and 0.13 eV deeper than measured; those tests had no larger supercell and no relaxation in the hybrid."}, "notes": ["Each charge's spin was chosen at a k-point that splits degenerate levels, and in PBEsol unless another came close there, so a higher one may be the true one. Only the nearest neighbours are listed, so longer bonds may be left out. An element's sites are numbered in the order in which the structure lists them.", "In such a compound of Ta, HSE06's gap may be too wide as well as too narrow, and the levels' depths err with it.", "The remaining notes are on the crystal's structure and ground state.", "In a wide-gap oxide of Ti, V, Nb, Ta, Mo or W, the gap in r²SCAN is typically 0 to 15% below the measured edge of absorption, by our tests."], "caution": "Some of these results are doubtful; see the notes after them.", "structure": {"cell": {"a": 9.429, "b": 11.565, "c": 5.045, "beta": 90.95}, "sites": [["Li", "4e", 0, 0.1571, 0.25], ["Ta", "4e", 0, 0.6692, 0.25], ["Ta", "8f", 0.2406, 0.0868, 0.7463], ["O", "8f", 0.1167, 0.197, 0.6048], ["O", "8f", 0.1166, 0.3219, 0.0754], ["O", "8f", 0.1325, 0.4365, 0.5817], ["O", "8f", 0.1461, 0.0491, 0.0639]], "relaxed_in": "r²SCAN", "starting_structure": "a calculated one from the Materials Project"}, "values": {"host_band_gap_eV": 4.98, "stable_charges": null, "transition_levels": [{"charges": "+3/+2", "above_valence_band_eV": 1.47, "below_conduction_band_eV": 3.51}, {"charges": "+2/-1", "above_valence_band_eV": null, "below_conduction_band_eV": null}]}, "ground_state": {"method": "r²SCAN", "program": "our DFT code", "energy_above_hull_meV_per_atom": 0, "magnetic_order": "none"}, "notes_on_the_results": {"notes": ["Charges from +3 to −1 were calculated, in a supercell of 96 atoms whose images lie 10.1 Å apart. There, at one mean-value k-point, away from Γ, VASP relaxed 120 defect structures with PBEsol, and then, with r²SCAN, the best at each charge that the defect held. A relaxation stops, often at its first step in the second functional, once it is predicted to gain under 4 meV more in the first or 8 meV in the second, and that gain is counted. One that runs out of steps may have up to 50 meV left. The size correction (after Kumagai and Oba) uses a static permittivity of 24 to 30 by axis. Each of three sites of O had its own search through the charges. The numbers here are for the site O2, on which the defect costs least in r²SCAN, to within 0.05 eV, at a charge of +2. Of the four sites that O has, only three were calculated.", "VASP then relaxed the perfect cell and five of the defect's structures in HSE06, on the same lattice. The perfect cell's atoms moved by up to 0.02 Å, which gained 0.12 eV, and the defect's structures were given the same moves beforehand. The valence-band top is the perfect cell's highest level, moved by r²SCAN's step from its k-point to the true top. The gap of 4.98 eV is HSE06's by our DFT code on r²SCAN's structure, plus the 0.04 eV by which relaxing widened it at the cell's k-point. These values leave out spin–orbit coupling, which narrows the ground state's gap by 0.03 eV.", "The study in r²SCAN has these doubts. The closed shell at a charge of +1 came out unstable beside a stable open one, from whose structure it wasn't started. So a lower form or spin of it may have been missed, and its energy and levels aren't settled. That charge may be the lowest in mid-gap, so the energy there isn't settled. The hybrid started only from its structures, so a level beside a charge of +1 isn't settled here either.", "With r²SCAN, VASP also relaxed the states that are stable or nearly so in a larger supercell, of 192 atoms whose images lie 13.7 Å apart, and corrected them likewise. That changed their energies by +0.14 eV at +3, +0.07 eV at +2, +0.02 eV at +1, 0.00 eV at 0 and +0.01 eV at −1. HSE06 wasn't run in that cell, and its energies at those charges are given the same changes.", "As the Fermi level rises through the gap, the defect's charge seems to go from +3 to +2, then −1. (+3/+2) lies 1.47 eV above the valence-band top and 3.51 eV below the conduction-band bottom. (+2/−1) isn't settled, and came out 2.29 eV above the valence-band top and 2.69 eV below the conduction-band bottom. It takes more than one electron at once (negative U), and there the charge +1 lies 0.17 eV higher and 0 lies 0.23 eV higher.", "Counting from the valence-band top, the study from r²SCAN's energies, in HSE06's gap of 4.94 eV on r²SCAN's structure, has (+3/+2) at 1.42 eV; (+2/−1) at 2.17 eV. Not all of that study's levels are settled.", "At a charge of −1, it has 2 Ta at 1.88 Å and 1 Li at 2.25 Å, where O had 2 Ta at 1.92 to 1.96 Å and 1 Li at 2.40 Å. At a charge of +2, with one unpaired electron and 67% of the atoms' spin on one N, it has 1 O at 1.36 Å, where O had 2 Ta at 1.92 to 1.96 Å (of which 2 Ta are now 2.22 to 2.29 Å away), and lies 0.8 Å off the site, and one O atom has moved 0.8 Å towards the defect's site. At a charge of +3, with two unpaired electrons and 64% of the atoms' spin on one N, it has 1 O at 1.26 Å, where O had 2 Ta at 1.92 to 1.96 Å (of which 2 Ta are now 2.43 to 2.57 Å away), and lies 0.9 Å off the site.", "The defect's own relaxation in HSE06 gained 0.02 eV at +3, 0.03 eV at +2, 0.03 eV at +1, 0.02 eV at 0 and 0.01 eV at −1.", "The following capture's numbers are only for information, and aren't settled, since one of its two states isn't counted as stable. At a charge of 0 the defect can capture an electron from the conduction-band bottom, which frees 2.91 eV. The atoms then move, by 3.3 amu^½ Å in mass-weighted distance, and give 1.38 eV to phonons, so the emission peaks at 1.53 eV. Of that relaxation, 0.35 eV is the correction for the cell's size, mostly for the ions' polarisation beyond it. The motion and its forces are only those within the cell. By the forces that set off that motion, the phonons' mean energy is 60 meV, and so the Huang–Rhys factor is 23. That makes the band 0.68 eV wide at half its height in the cold, and 0.75 eV at 300 K. The two states' parabolas cross 0.43 eV up, which is the classical barrier to capture without light. Any error in HSE06's gap passes into these energies. This capture is at the level (0/−1), 2.07 eV above the valence-band top and 2.91 eV below the conduction-band bottom. That isn't among the levels above, since the state at a charge of 0 misses being stable by 0.23 eV where it comes nearest. In that state, with one unpaired electron and 75% of the atoms' spin on one N, it has 2 Ta at 2.00 to 2.03 Å and 1 Li at 2.27 Å, where O had 2 Ta at 1.92 to 1.96 Å and 1 Li at 2.40 Å.", "The levels on the other sites are only for information, and are from r²SCAN's energies in the first supercell, counted from HSE06's valence-band top. On O1 it costs 0.18 eV less in mid-gap, and has (+3/+2) at 1.59 eV; (+2/−1) at 1.87 eV. On O4 it costs 0.04 eV more in mid-gap, and has (+3/0) at 2.03 eV; (0/−1) at 2.14 eV.", "In r²SCAN another spin lay about as low at a charge of +3. The hybrid wasn't run with that spin, so such a charge may be more stable than it seems here."]}, "run_times": {"this_property": ["Our DFT code, r²SCAN single point (24 atoms, 36 k-points): 7 s on 4 vCPUs (AMD EPYC 9R45).", "Our DFT code, HSE06 single point with band energies (24 atoms, 24 k-points, bands at 6 k-points): 64 s on 16 vCPUs (AMD EPYC).", "Our DFT code, r²SCAN single point with band energies (24 atoms, 90 k-points, bands at 4 k-points): 7 s on 16 vCPUs (AMD EPYC).", "Our DFT code, r²SCAN DFPT Γ-point phonons, permittivity and Born charges with their ground state (24 atoms, 36 k-points, further k-points of its own for the field's response): 52 s on 16 vCPUs (AMD EPYC).", "pydefect, finite-size charge corrections, 136 runs: 2 to 4 s each on 4 vCPUs, summing to 5.2 min.", "Its runs, timed or not, include those on the perfect crystal, and the semilocal search for the defect's structures."]}}